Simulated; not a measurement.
{"material": "amorphous SiO₂/largely crystalline HfO₂ with an oxide layer of 75% Be and 25% Tb", "family": "dipole layers between amorphous silica and largely crystalline hafnia", "design": {"dopant": "Be", "codopant": "Tb", "share": 25}, "added_cations_1e14_per_cm2": {"Be": 5.44, "Tb": 1.81}, "method": "Learned potentials made this structure. NEP89 quenched the two films, and PET-MAD relaxed them, and then, with every mass set to 25 u, melted the middle of the stack at 5000 K, held it at 3200 K for 4.5 ps, cooled it to 1400 K in 9 ps and then to 100 K, and relaxed it. r²SCAN in our DFT code at 500 eV (PAW, Γ point, dipole correction) then relaxed it for up to 12 steps, towards 0.12 eV/Å. Atoms tagged 0 stayed where the potentials put them, and those tagged 2 moved as one body. The undoped stacks' and crystalline oxides' values were calculated beforehand in our DFT code, with the same PAW files. A threshold shift is the vacuum step of a blank, which is the same stack with a layer of HfO₂, less this stack's. The learned potential is poor for open 4f shells, so it melted Y in place of Tb, and only the DFT relaxation tells the two apart. There Tb is trivalent, with its 4f electrons held in the core, so their levels are left out of the gap.", "check_against_measurements": "This method missed its check: for six elements, differences between mean shifts were 0.32 V off, where 0.25 was allowed and predicting no change gives 0.44. That supports a large change's direction, and not its size. The other quantities are unchecked. No measured shift was compared for Be. No measured shift was compared for Tb.", "limits": "There is no silicon channel, gate metal or fixed charge, and the layer was put at the interface by hand. The potentials have no explicit long-range electrostatics. PET-MAD's energies favour large dipoles more than r²SCAN's do, so it probably exaggerates differences between layers. The slab's free faces can set its gap. The melt's height is fixed by an assumed volume for each oxide, which the added thickness mostly repeats.", "note": "This is one small glass. Its step scatters from glass to glass by 0.6 to 1.2 V, depending on the layer, so only the mean of many is a prediction. A state's shares are as our DFT code divides it among the atoms, and another division would give other shares.", "caution": "Some of these results are doubtful; see the notes after them.", "zero_of_the_shifts": "The blank only adds HfO₂ to HfO₂, which should shift nothing, yet its vacuum step lies 0.26 ± 0.05 V from that of the stack with no layer, for an unknown cause. So the zero of these shifts is unsure by about that much, and those from the blank were mostly more negative than the measured ones. This layer's mean shift is negative from the blank and positive from the stack with no layer, so the calculation doesn't show which way it moves a threshold.", "threshold_shift_of_all_cells_V": {"mean": -0.131, "standard_error": 0.073, "cells": 128, "mean_from_the_stack_with_no_layer": 0.133}, "r2SCAN": {"vacuum_step_hafnia_less_silica_eV": -0.635, "slab_gap_eV": 4.194, "highest_filled_state_shares": {"O": 0.96, "Si": 0.0, "Hf": 0.04, "Tb": 0.0, "Be": 0.0}, "lowest_empty_state_shares": {"O": 0.44, "Si": 0.04, "Hf": 0.49, "Tb": 0.01, "Be": 0.01}, "threshold_shift_V": -1.06, "largest_force_left_eV_per_angstrom": 0.062, "dopants": {"Be": {"effective_coordination_number": 3.19, "oxygen_bond_angstrom": 1.592, "share_of_its_oxygens_on_Si": 0.39, "share_of_its_oxygens_on_Hf": 0.72}, "Tb": {"effective_coordination_number": 4.8, "oxygen_bond_angstrom": 2.288, "share_of_its_oxygens_on_Si": 0.4, "share_of_its_oxygens_on_Hf": 0.6}}, "Si_O_Si_bridges": 42, "oxygens_on_one_Si": 12, "O_O_bonds": 0}, "structure_from_the_learned_potentials": {"cell_angstrom": [10.5, 10.5, 28.0], "elements": "O O O O O Si Si O O O O O O O Si O O Si O O O Si Si Si Si O O Si O O O Si O Si O O O O O O O Si O O O Si O Si O O Si Si O O Si O Si O O Si Si O O O Si O Si O O Si O Si O O O O Hf Hf O Hf Hf O O O O O O O O Hf O O Hf Hf O Hf O Hf Hf O O O Hf O Hf Hf O Hf O Hf O O O O Hf O Hf Hf O Hf O Hf O Hf O O O O O O O O O O O O O O O Hf Hf Hf O O Tb O O Be Be Be O O Be O Tb O O Be Be O O", "tags": "00010000110000011110000101110100111110010010011010111110110100111001111021121221221111122221212221111121122211212212122211121112221211222121211211111111111111111", "positions_angstrom": [[8.595, 2.858, 5.169], [7.49, 2.323, 7.479], [4.572, 2.184, 7.764], [5.309, 2.567, 10.254], [8.938, 7.068, 8.42], [7.246, 3.088, 6.07], [4.482, 1.883, 6.174], [7.182, 4.684, 6.353], [6.73, 5.216, 14.456], [3.723, 4.277, 13.616], [0.291, 10.341, 7.834], [3.583, 8.041, 5.717], [9.866, 8.601, 6.127], [5.073, 6.066, 6.281], [10.054, 2.414, 5.771], [1.091, 5.726, 9.67], [0.545, 7.477, 11.51], [4.016, 2.613, 9.251], [9.322, 3.163, 14.116], [5.875, 2.416, 5.49], [7.478, 7.368, 6.319], [3.532, 6.531, 6.321], [8.811, 2.454, 8.401], [4.964, 8.11, 13.316], [6.568, 6.095, 6.856], [8.869, 3.817, 9.278], [2.953, 1.391, 12.973], [1.345, 1.072, 12.912], [2.935, 6.519, 7.842], [6.819, 0.411, 14.907], [10.207, 0.818, 5.433], [3.209, 9.513, 6.305], [8.939, 9.254, 15.419], [0.858, 9.048, 11.04], [0.946, 10.096, 12.27], [9.934, 4.729, 11.633], [8.99, 1.149, 9.327], [2.65, 5.409, 5.507], [6.499, 6.269, 8.477], [3.074, 1.238, 9.527], [4.184, 0.282, 5.929], [2.167, 3.931, 6.048], [3.426, 4.175, 9.538], [8.343, 9.506, 7.946], [10.048, 2.59, 7.381], [7.598, 6.966, 9.459], [5.681, 2.193, 12.852], [9.527, 10.202, 8.843], [7.89, 5.872, 10.635], [0.786, 3.398, 5.345], [2.91, 5.698, 13.332], [9.147, 7.724, 15.902], [10.054, 9.388, 10.126], [4.89, 9.842, 9.644], [0.726, 5.874, 11.248], [2.064, 4.099, 7.683], [3.319, 10.101, 9.333], [1.843, 6.14, 14.467], [1.741, 9.798, 5.709], [8.506, 4.375, 10.734], [8.673, 8.107, 7.151], [3.147, 9.31, 7.907], [2.269, 9.249, 10.263], [4.19, 6.248, 15.698], [6.043, 9.553, 10.733], [3.262, 2.797, 5.644], [2.335, 5.307, 8.754], [7.053, 8.35, 10.162], [5.233, 9.042, 12.024], [6.356, 2.076, 11.388], [6.412, 7.753, 13.896], [0.245, 10.005, 6.243], [3.937, 2.728, 22.764], [2.632, 2.852, 18.998], [4.51, 2.233, 14.881], [1.496, 2.727, 22.825], [1.962, 6.473, 16.454], [2.645, 4.476, 22.399], [9.145, 7.976, 20.81], [5.017, 4.454, 15.229], [0.057, 6.226, 21.3], [9.186, 9.731, 22.761], [4.986, 6.3, 19.163], [4.165, 8.912, 14.492], [2.277, 4.462, 16.945], [2.538, 9.887, 18.651], [0.476, 2.237, 12.253], [9.185, 2.731, 22.763], [6.744, 2.728, 22.818], [2.644, 0.976, 22.398], [6.425, 0.979, 21.0], [7.633, 4.574, 17.349], [7.891, 4.478, 22.392], [3.698, 4.697, 18.669], [1.496, 9.725, 22.823], [0.058, 2.728, 21.294], [9.148, 0.984, 20.807], [8.387, 4.362, 15.439], [9.115, 0.96, 18.678], [2.768, 1.396, 16.939], [1.003, 0.834, 14.511], [10.455, 9.634, 19.126], [2.644, 7.975, 22.4], [2.9, 8.22, 16.657], [1.36, 2.745, 17.493], [5.306, 6.229, 21.29], [6.421, 4.479, 21.001], [7.892, 7.977, 22.392], [7.963, 9.76, 18.495], [3.897, 0.986, 18.681], [3.897, 0.979, 20.813], [7.638, 3.183, 11.429], [6.745, 6.229, 22.816], [3.938, 9.731, 22.77], [9.229, 8.05, 18.701], [3.896, 7.982, 20.814], [3.957, 8.112, 18.566], [7.894, 0.979, 22.39], [1.173, 0.977, 21.009], [0.06, 9.726, 21.294], [9.901, 6.182, 19.11], [9.139, 4.312, 18.648], [10.457, 2.749, 19.124], [5.307, 2.728, 21.292], [7.922, 2.654, 19.048], [10.048, 3.904, 16.804], [0.252, 0.817, 17.36], [1.171, 4.479, 21.013], [1.498, 6.226, 22.831], [3.94, 6.229, 22.767], [5.005, 9.757, 19.246], [6.745, 9.729, 22.818], [6.793, 3.013, 15.473], [2.574, 6.432, 18.476], [9.142, 4.484, 20.808], [3.894, 4.482, 20.81], [9.186, 6.228, 22.772], [5.178, 2.652, 19.204], [1.173, 7.972, 21.012], [6.786, 9.888, 16.683], [5.306, 9.729, 21.295], [6.488, 2.702, 17.611], [8.054, 7.624, 17.125], [6.422, 7.979, 21.002], [3.26, 0.42, 15.097], [4.0, 6.838, 12.88], [8.136, 1.294, 16.938], [7.244, 6.626, 14.286], [1.125, 10.223, 18.22], [10.116, 3.308, 12.811], [0.057, 7.479, 16.712], [1.954, 5.294, 12.067], [4.268, 7.918, 15.837], [5.492, 0.885, 17.271], [9.307, 0.889, 15.138], [5.329, 8.52, 16.91], [6.774, 0.502, 11.067], [6.085, 1.788, 14.557], [4.093, 2.506, 13.35], [8.768, 6.507, 14.864], [4.951, 4.054, 17.181]]}, "structure_after_r2SCAN": {"cell_angstrom": [10.5, 10.5, 28.0], "elements": "O O O O O Si Si O O O O O O O Si O O Si O O O Si Si Si Si O O Si O O O Si O Si O O O O O O O Si O O O Si O Si O O Si Si O O Si O Si O O Si Si O O O Si O Si O O Si O Si O O O O Hf Hf O Hf Hf O O O O O O O O Hf O O Hf Hf O Hf O Hf Hf O O O Hf O Hf Hf O Hf O Hf O O O O Hf O Hf Hf O Hf O Hf O Hf O O O O O O O O O O O O O O O Hf Hf Hf O O Tb O O Be Be Be O O Be O Tb O O Be Be O O", "tags": "00010000110000011110000101110100111110010010011010111110110100111001111021121221221111122221212221111121122211212212122211121112221211222121211211111111111111111", "positions_angstrom": [[8.595, 2.858, 5.169], [7.49, 2.323, 7.479], [4.572, 2.184, 7.764], [5.306, 2.529, 10.26], [8.938, 7.068, 8.42], [7.246, 3.088, 6.07], [4.482, 1.883, 6.174], [7.182, 4.684, 6.353], [6.807, 5.101, 14.48], [3.788, 4.146, 13.587], [0.291, 10.341, 7.834], [3.583, 8.041, 5.717], [9.866, 8.601, 6.127], [5.073, 6.066, 6.281], [10.054, 2.414, 5.771], [1.088, 5.708, 9.662], [0.56, 7.436, 11.503], [4.015, 2.596, 9.258], [9.388, 3.051, 14.09], [5.875, 2.416, 5.49], [7.478, 7.368, 6.319], [3.532, 6.531, 6.321], [8.811, 2.454, 8.401], [5.059, 7.963, 13.259], [6.568, 6.095, 6.856], [8.877, 3.821, 9.263], [3.054, 1.27, 12.971], [1.442, 0.99, 12.923], [2.935, 6.519, 7.842], [6.904, 0.288, 14.902], [10.207, 0.818, 5.433], [3.209, 9.513, 6.305], [9.017, 9.126, 15.423], [0.863, 9.009, 11.035], [0.975, 10.034, 12.278], [9.963, 4.683, 11.618], [8.994, 1.15, 9.326], [2.65, 5.409, 5.507], [6.499, 6.269, 8.477], [3.072, 1.219, 9.52], [4.184, 0.282, 5.929], [2.167, 3.931, 6.048], [3.433, 4.164, 9.529], [8.343, 9.506, 7.946], [10.048, 2.59, 7.381], [7.607, 6.946, 9.463], [5.744, 2.125, 12.854], [9.527, 10.202, 8.843], [7.915, 5.848, 10.628], [0.786, 3.398, 5.345], [2.988, 5.57, 13.296], [9.251, 7.591, 15.888], [10.06, 9.381, 10.125], [4.891, 9.818, 9.641], [0.751, 5.83, 11.252], [2.064, 4.099, 7.683], [3.321, 10.082, 9.342], [1.941, 6.012, 14.444], [1.741, 9.798, 5.709], [8.526, 4.35, 10.735], [8.673, 8.107, 7.151], [3.147, 9.31, 7.907], [2.269, 9.216, 10.248], [4.285, 6.121, 15.673], [6.045, 9.515, 10.727], [3.262, 2.797, 5.644], [2.335, 5.307, 8.754], [7.069, 8.33, 10.154], [5.23, 8.964, 11.994], [6.373, 2.032, 11.376], [6.547, 7.59, 13.709], [0.245, 10.005, 6.243], [4.068, 2.593, 22.755], [2.757, 2.723, 18.988], [4.598, 2.11, 14.89], [1.627, 2.592, 22.816], [2.1, 6.351, 16.435], [2.776, 4.342, 22.39], [9.276, 7.842, 20.801], [5.102, 4.32, 15.224], [0.188, 6.091, 21.291], [9.317, 9.597, 22.751], [5.123, 6.164, 19.146], [4.304, 8.738, 14.476], [2.408, 4.327, 16.924], [2.663, 9.756, 18.637], [0.603, 2.18, 12.261], [9.316, 2.596, 22.754], [6.875, 2.594, 22.808], [2.775, 0.842, 22.389], [6.556, 0.844, 20.99], [7.756, 4.446, 17.347], [8.022, 4.344, 22.382], [3.835, 4.561, 18.658], [1.626, 9.59, 22.814], [0.189, 2.594, 21.285], [9.279, 0.85, 20.798], [8.479, 4.249, 15.441], [9.248, 0.827, 18.671], [2.898, 1.261, 16.934], [1.112, 0.739, 14.519], [10.592, 9.478, 19.108], [2.775, 7.841, 22.391], [3.02, 8.107, 16.637], [1.493, 2.616, 17.483], [5.437, 6.094, 21.281], [6.552, 4.344, 20.991], [8.023, 7.843, 22.383], [8.096, 9.625, 18.486], [4.026, 0.846, 18.674], [4.028, 0.844, 20.804], [7.655, 3.143, 11.395], [6.876, 6.094, 22.807], [4.069, 9.596, 22.761], [9.352, 7.91, 18.698], [4.027, 7.848, 20.804], [4.094, 7.975, 18.551], [8.025, 0.844, 22.381], [1.304, 0.843, 21.0], [0.191, 9.592, 21.284], [10.041, 6.044, 19.094], [9.27, 4.176, 18.637], [10.591, 2.619, 19.108], [5.438, 2.594, 21.282], [8.058, 2.52, 19.044], [10.15, 3.745, 16.779], [0.378, 0.676, 17.352], [1.302, 4.344, 21.004], [1.628, 6.091, 22.822], [4.071, 6.094, 22.758], [5.138, 9.616, 19.228], [6.876, 9.595, 22.809], [6.903, 2.876, 15.466], [2.712, 6.299, 18.449], [9.273, 4.35, 20.799], [4.024, 4.348, 20.801], [9.317, 6.093, 22.762], [5.305, 2.527, 19.19], [1.304, 7.838, 21.002], [6.909, 9.758, 16.691], [5.437, 9.595, 21.285], [6.618, 2.572, 17.616], [8.178, 7.467, 17.122], [6.553, 7.845, 20.992], [3.37, 0.258, 15.1], [4.081, 6.7, 12.827], [8.239, 1.153, 16.948], [7.348, 6.487, 14.233], [1.245, 10.069, 18.192], [10.199, 3.208, 12.817], [0.178, 7.342, 16.662], [1.997, 5.235, 12.029], [4.387, 7.783, 15.822], [5.613, 0.753, 17.271], [9.39, 0.781, 15.131], [5.459, 8.382, 16.879], [6.79, 0.457, 11.054], [6.18, 1.666, 14.578], [4.172, 2.402, 13.368], [8.859, 6.383, 14.842], [5.091, 3.939, 17.171]]}, "notes_on_the_results": {"known_limit": "Where our DFT code holds a lanthanide's 4f shell in the core, it uses pslibrary's PAW files with an added f projector. That projector was set by agreement with VASP, so a repeat in VASP isn't wholly independent. "}, "run_times": ["melt and quench of 2 cells with the learned potential PET-MAD, 64 runs (161 atoms): 2,638 to 6,477 s each on 4 vCPUs (AMD EPYC, Intel Xeon).", "r²SCAN relaxation in our DFT code, 128 runs (161 atoms): 132 to 972 s each on 16 vCPUs (AMD EPYC, Intel Xeon).", "HSE06 single point in our DFT code, 4 runs (161 atoms): 801 to 875 s each on 16 vCPUs (AMD EPYC, Intel Xeon)."]}